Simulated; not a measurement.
{"formula": "Zr2Rh2Ga3", "space_group": "C2/m", "property": "electric field gradients and quadrupole couplings", "method": {"name": "r²SCAN", "program": "dft", "known_error": "In our tests on 74 crystals, 83 quadrupole couplings of various elements lay typically 10% from the measured ones, and within 25% four times in five, though small ones can be far off."}, "notes": ["The gradients are for atoms at rest. Vzz is the tensor's principal value of largest size. A coupling is the size of eQVzz/h, for the isotope's tabulated quadrupole moment Q (Stone, IAEA, INDC(NDS)-0833, 2021). A site's number counts its element's sites in the structure's order."], "caution": "Some of these results are doubtful; see the notes after them.", "values": {"sites": {"Zr": {"Vzz_1e21_V_per_m2": -3.82, "asymmetry": 0.05, "isotope": "91Zr", "quadrupole_coupling_size_MHz": 16.3, "highest_NQR_line_MHz": 4.88}, "Rh": {"Vzz_1e21_V_per_m2": 5.31, "asymmetry": 0.71}, "Ga1": {"Vzz_1e21_V_per_m2": 10.3, "asymmetry": 0.78, "Vzz_axis": "at 85° to its shortest bond (to Rh)", "isotope": "69Ga", "quadrupole_coupling_size_MHz": 42.7, "highest_NQR_line_MHz": 23.5}, "Ga2": {"Vzz_1e21_V_per_m2": 3.62, "asymmetry": 0.04, "Vzz_axis": "towards a neighbouring Ga", "isotope": "69Ga", "quadrupole_coupling_size_MHz": 15.0, "highest_NQR_line_MHz": 7.48}}}, "structure": {"cell": {"a": 9.529, "b": 4.187, "c": 6.335, "beta": 111.83}, "sites": [["Zr", "4i", 0.3482, 0, 0.225], ["Rh", "4i", 0.358, 0, 0.7944], ["Ga", "2a", 0, 0, 0], ["Ga", "4i", 0.1154, 0, 0.4449]], "relaxed_in": "r²SCAN", "starting_structure": "a calculated one from the Alexandria database"}, "ground_state": {"method": "r²SCAN", "program": "dft", "energy_above_hull_meV_per_atom": 50, "magnetic_order": "none"}, "notes_on_the_results": {"notes": ["By Löwdin's projections, Ga1's p orbital along the axis of Vzz holds 0.70 electrons, and the two across it 0.86 each on average; Ga2's p orbital along the axis of Vzz holds 0.74 electrons, and the two across it 0.84 each on average. These counts move charge from anions to cations, so they compare only between sites with like neighbours, and to about 0.03 electron. In our tests an imbalance of under 0.2 electron followed the gradient poorly.", "At Zr and Rh, a coarser mesh of k-points may change the gradient by up to a quarter, or by 0.04 × 10²¹ V/m² where it is small."]}, "run_times": {"this_property": ["r²SCAN single point with electric field gradients, 2 runs (7 atoms): 23 s (1,617 k-points) and 38 s (3,520 k-points) on 16 vCPUs (AMD EPYC).", "r²SCAN single point (7 atoms, 800 k-points): 15 s on 16 vCPUs (AMD EPYC).", "Together these used 20 vCPU-minutes."]}}